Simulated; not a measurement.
{"material": "amorphous Ni₅₀B₃₅W₁₅", "nominal_atomic_percent": {"B": 35.0, "Ni": 50.0, "W": 15.0}, "how_its_cells_were_made": "The learned potential PET-MAD-S 1.6 cooled 6 melts of about 100 atoms (starting temperature 3500 to 4100 K) at 96 to 110 K/ps, with its pressure corrected to DFT's, to 45% of their starting temperature, and then to 300 K in a few ps. VASP, in r²SCAN at one k-point, without spin, then relaxed each glass's atoms and volume at 0 K. So fast a quench leaves more disorder than a real glass has, and the composition may really crystallise or unmix.", "cells": 6, "density": {"method": "The volume that VASP's r²SCAN gave after the learned potential's quench.", "known_error": "Against 31 measured amorphous metals it was 3% high on average, and its root-mean-square error in a change was 9%.", "g_per_cm3": 10.4}, "resistivity": {"method": "Calculated by the Kubo–Greenwood formula, in r²SCAN without spin, by our plane-wave PAW DFT code, at 500 eV on a shifted 3×3×3 mesh. The formula's delta function is broadened to a half-width of 0.1 eV at 1/e of its height. The cells' conductivities are averaged over the axes and then over the cells. The structure is VASP's relaxed one, with no thermal motion, so the temperature enters only by the Fermi function. Spin–orbit coupling, localisation beyond the cell, and a real sample's impurities, voids and surfaces are left out.", "known_error": "It narrowly missed our bar on 93 measured amorphous metals with under 40% of Mn, Fe and Co. It was about 10% low on average, and the root-mean-square error of the logarithm was 26% (32% among films), against 53% for one constant. By a split made afterwards, the 71 that are based on transition metals give 21% against 28%, with 83% of clearly different pairs in the right order, where our bar is 85%. All ten that measure over 300 µΩ cm came out at 0.4 to 0.7 of that. Only one of the 93 held nitrogen, and none was a boride or phosphide of an early transition metal.", "numerical_tests": "In tests on other cells, a 4×4×4 mesh moved seven resistivities by −2 to +7%. In PBEsol, 200 atoms moved three glasses' by about 1%, and raised a better conductor's by 19%. Our own sum on VASP's matrix elements agreed within 3% in three cells, in r²SCAN and PBEsol.", "at_300_k_microohm_cm": 171.0, "its_standard_error_over_the_cells": 4.0, "by_cell_microohm_cm": {"1": 164.0, "2": 184.0, "3": 156.0, "4": 171.0, "5": 172.0, "6": 178.0}, "at_other_broadenings_microohm_cm": {"0.05 eV": 183.0, "0.2 eV": 167.0, "0.4 eV": 162.0}, "notes_on_the_results": {"cautions": ["Among the checked alloys that were calculated at 100 to 200 µΩ cm, one constant did as well as this method (22%), so a small difference from another such alloy may not be real."]}}, "thermal_conductivity": {"method": "The electrons' part is from the same Kubo–Greenwood sums, in r²SCAN without spin, by our plane-wave PAW DFT code. The vibrations' part is by the harmonic theory of Allen and Feldman, in r²SCAN without spin, by our plane-wave PAW DFT code. That relaxed the atoms of cells 1 and 2 again, and found the force constants by perturbation theory, at 500 eV and Γ with the levels smeared by 0.2 eV. They were interpolated to 4×4×4 wavevectors, and the theory's delta function was given a standard deviation of 0.8 to 0.81 meV. The structure is frozen at every temperature. Anharmonicity and the long free paths of sound waves are left out.", "known_error": "It failed our check on 17 totals from laboratories, with a root-mean-square error of the logarithm of 44%, against 42% for a guess from one resistivity for all. Without one paper's three Fe–Sn films, whose values are indirect, those are 27 and 39%. By a split made afterwards, the seven non-magnetic ones, all bulk glasses of Zr or Pd, give 9 and 15%, but are too few to judge by. The electrons' part has the resistivity's error. In five non-magnetic glasses the vibrations' part was 0.4 to 0.8 of what the measured total leaves after the Wiedemann–Franz law. Only room temperature was compared.", "total_at_300_k_w_per_m_k": 4.91, "electrons_part_at_300_k_w_per_m_k": 4.27, "their_lorenz_number_v2_per_k2": 2.43e-08, "vibrations_part_at_300_k_w_per_m_k": 0.64, "total_by_temperature_w_per_m_k": {"100 K": 1.88, "150 K": 2.69, "200 K": 3.45, "250 K": 4.19, "300 K": 4.91, "400 K": 6.36, "500 K": 7.82, "600 K": 9.29}}, "thermopower": {"method": "The same Kubo–Greenwood sums, in r²SCAN without spin, by our plane-wave PAW DFT code.", "known_error": "It isn't converged in the mesh or the broadening, and halving or doubling that flipped its sign in about a third of 270 alloys. In three papers' nine glasses, eight of them based on Ca or Ga, its sign was right, and its root-mean-square error was 4 µV/K, against 6 for guessing zero. It didn't follow their changes with composition.", "at_300_k_microvolt_per_k": 1.1, "its_standard_error_over_the_cells": 2.0, "at_other_broadenings_microvolt_per_k": {"0.05 eV": 0.0, "0.2 eV": 2.3}}, "density_of_states": {"method": "Our sums over the same levels, in r²SCAN without spin, by our plane-wave PAW DFT code, each broadened by exp(−x²/s²) with s = 0.15 eV, and counting both spins.", "known_error": "It wasn't checked against measurements. A measured Sommerfeld coefficient is larger than the bare one, by the electrons' coupling to vibrations and spins.", "at_the_fermi_level_per_ev_and_atom": 0.51, "bare_sommerfeld_coefficient_mj_per_k2_and_mole_of_atoms": 1.2, "by_depth_below_the_fermi_level_per_ev_and_atom": {"0.5 eV": 0.8, "1 eV": 1.19, "1.5 eV": 1.4, "2 eV": 1.28, "2.5 eV": 1.24, "3 eV": 1.31, "3.5 eV": 1.2, "4 eV": 0.94, "4.5 eV": 0.81, "5 eV": 0.61, "5.5 eV": 0.44, "6 eV": 0.36, "6.5 eV": 0.31, "7 eV": 0.26, "7.5 eV": 0.15, "8 eV": 0.16}}, "thermodynamics": {"method": "Our harmonic sums over the modes of cells 1 and 2, in r²SCAN without spin, by our plane-wave PAW DFT code, at constant volume and with no part for electrons or spins.", "known_error": "They weren't checked against measurements. They leave out anharmonicity, expansion, the glass transition and the configurational entropy.", "heat_capacity_j_per_g_k": {"100 K": 0.165, "150 K": 0.233, "200 K": 0.28, "250 K": 0.312, "300 K": 0.335, "400 K": 0.363, "500 K": 0.378, "600 K": 0.387}, "vibrational_entropy_at_300_k_j_per_k_and_mole_of_atoms": 23.4, "zero_point_energy_mev_per_atom": 56.7}, "run_times": ["r²SCAN ground state and Kubo–Greenwood sums in our DFT code, 6 runs (98 to 102 atoms): 104 to 144 s each on 16 vCPUs (AMD EPYC).", "r²SCAN relaxation, perturbation theory and Allen–Feldman sums in our DFT code, 2 runs (98 to 102 atoms): 368 to 465 s each on 16 vCPUs (AMD EPYC)."]}